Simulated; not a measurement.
{"material": "amorphous Fe₆₉Ta₁₆C₁₀B₅", "nominal_atomic_percent": {"B": 5.0, "C": 10.0, "Fe": 69.0, "Ta": 16.0}, "how_its_cells_were_made": "The learned potential PET-OMat-S 1.0 cooled 4 melts of about 100 atoms (starting temperature 3700 to 4100 K) at 100 to 110 K/ps, with its pressure corrected to DFT's, to 45% of their starting temperature, and then to 300 K in a few ps. VASP, in r²SCAN at one k-point, with collinear spin from a ferromagnetic start, then relaxed each glass's atoms and volume at 0 K. So fast a quench leaves more disorder than a real glass has, and the composition may really crystallise or unmix.", "cell": "Number 3 of 4. One cell's values scatter about the glass's.", "atoms_in_the_cell": {"B": 5, "C": 10, "Fe": 67, "Ta": 15}, "structure": {"method": "A learned potential's quench, relaxed in r²SCAN by VASP.", "cubic_cell_side_angstrom": 10.469, "positions_angstrom": {"B": [[8.31, 2.16, 7.76], [6.52, 7.62, 8.67], [4.35, 10.25, 4.95], [3.24, 0.45, 6.21], [5.94, 10.25, 5.8]], "C": [[1.21, 5.82, 7.98], [9.84, 9.67, 5.93], [5.96, 2.35, 5.73], [9.27, 0.05, 9.42], [3.1, 6.28, 0.23], [9.6, 9.68, 2.2], [2.46, 1.15, 1.45], [4.2, 8.8, 1.58], [0.2, 2.54, 6.55], [8.78, 4.97, 0.18]], "Fe": [[10.35, 1.01, 4.98], [6.07, 0.06, 3.77], [1.74, 5.36, 3.29], [1.84, 7.73, 3.91], [6.96, 7.42, 0.26], [7.79, 1.35, 9.46], [6.39, 6.28, 6.59], [5.91, 8.34, 4.98], [3.08, 8.79, 5.78], [1.98, 2.65, 2.89], [5.63, 5.72, 8.88], [2.22, 4.62, 0.86], [6.7, 9.03, 7.22], [4.32, 2.41, 6.96], [6.04, 4.81, 2.47], [2.39, 9.46, 1.71], [6.02, 9.49, 1.57], [4.17, 2.68, 1.04], [2.62, 1.16, 8.33], [8.23, 3.12, 1.49], [8.36, 0.65, 2.87], [1.12, 10.24, 6.93], [4.68, 5.31, 0.63], [2.11, 10.43, 4.28], [3.96, 3.68, 9.23], [8.34, 9.74, 0.64], [0.5, 8.3, 2.06], [10.26, 5.85, 6.8], [6.33, 9.82, 9.5], [6.43, 1.24, 0.95], [5.33, 1.77, 9.19], [7.01, 6.29, 4.22], [3.87, 4.16, 2.93], [4.53, 10.17, 7.7], [4.08, 0.74, 2.59], [9.66, 1.39, 0.59], [4.02, 8.84, 3.48], [7.98, 5.79, 1.85], [9.92, 2.44, 3.02], [2.1, 6.17, 6.13], [3.12, 6.95, 2.03], [8.53, 8.59, 9.03], [6.62, 3.66, 7.62], [9.27, 3.32, 9.63], [4.27, 4.88, 7.06], [0.36, 5.15, 9.64], [2.86, 6.03, 8.84], [10.43, 1.58, 8.33], [9.39, 3.75, 7.33], [10.12, 9.22, 4.08], [0.32, 7.58, 8.43], [0.74, 8.12, 5.96], [5.73, 4.19, 5.12], [4.09, 1.89, 4.67], [2.48, 8.89, 8.36], [8.89, 10.45, 7.46], [8.22, 5.03, 5.81], [1.54, 2.31, 0.04], [10.34, 4.47, 1.69], [1.58, 7.41, 0.1], [6.59, 1.09, 7.21], [2.98, 3.98, 5.18], [1.91, 1.93, 5.89], [8.28, 4.2, 3.61], [0.66, 0.52, 2.27], [7.96, 10.13, 5.21], [5.6, 7.18, 2.32]], "Ta": [[0.73, 9.92, 9.98], [4.44, 7.91, 10.17], [4.19, 6.32, 4.52], [6.18, 2.47, 3.17], [0.29, 3.94, 4.97], [3.81, 0.26, 10.44], [6.61, 3.91, 10.33], [1.72, 3.73, 7.74], [4.41, 7.48, 7.35], [9.6, 7.08, 0.46], [8.07, 2.32, 5.43], [8.27, 5.83, 8.62], [9.84, 6.43, 3.86], [7.95, 8.35, 2.93], [8.64, 7.79, 6.19]]}}, "density": {"method": "The volume that VASP's r²SCAN gave after the learned potential's quench.", "known_error": "Against 31 measured amorphous metals it was 3% high on average, and its root-mean-square error in a change was 9%.", "g_per_cm3": 9.59}}